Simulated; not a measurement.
{"formula": "CaCuAuGa2", "space_group": "I-4m2", "property": "electric field gradients and quadrupole couplings", "method": {"name": "r²SCAN", "program": "dft", "known_error": "These runs use's own PAW data, which differ from the ground state's."}, "notes": ["The gradients are for atoms at rest. Vzz is the tensor's principal value of largest size. A coupling is the size of eQVzz/h, for the isotope's tabulated quadrupole moment Q (Stone, IAEA, INDC(NDS)-0833, 2021).", "Spin–orbit coupling is left out, which can move the gradients at and beside Au. In our tests it moved some heavy elements' by next to nothing, and Bi's in Bi₂Se₃ by over half."], "caution": "Some of these results are doubtful; see the notes after them.", "values": {"sites": {"Ca": {"Vzz_1e21_V_per_m2": -0.22, "asymmetry": 0.0, "isotope": "43Ca", "quadrupole_coupling_size_MHz": 0.215, "highest_NQR_line_MHz": 0.046}, "Cu": {"Vzz_1e21_V_per_m2": 0.39, "asymmetry": 0.0, "isotope": "63Cu", "quadrupole_coupling_size_MHz": 2.08, "highest_NQR_line_MHz": 1.04}, "Au": {"Vzz_1e21_V_per_m2": 1.92, "asymmetry": 0.0, "Vzz_axis": "along c", "isotope": "197Au", "quadrupole_coupling_size_MHz": 25.4, "highest_NQR_line_MHz": 12.7}, "Ga": {"Vzz_1e21_V_per_m2": -1.29, "asymmetry": 0.59, "isotope": "69Ga", "quadrupole_coupling_size_MHz": 5.33, "highest_NQR_line_MHz": 2.82}}}, "structure": {"cell": {"a": 4.284, "c": 10.34}, "sites": [["Ca", "2a", 0, 0, 0], ["Cu", "2c", 0, 0.5, 0.25], ["Au", "2d", 0, 0.5, 0.75], ["Ga", "4e", 0, 0, 0.3786]], "relaxed_in": "r²SCAN", "starting_structure": "a calculated one from the Alexandria database"}, "ground_state": {"method": "r²SCAN", "program": "dft", "energy_above_hull_meV_per_atom": 77, "magnetic_order": "none"}, "notes_on_the_results": {"notes": ["At Au, a coarser mesh of k-points changes the gradient by 18%.", "By Löwdin's projections in the DFT code, Au's d orbitals hold 9.58 electrons, and dxy + dx²−y² − (dxz + dyz)/2 − dz² is 0.00, with z along the axis of Vzz. These counts move charge from anions to cations, so they compare only between sites with like neighbours, and to about 0.03 electron. A positive imbalance makes Vzz more positive, but uneven p orbitals, which aren't counted, often outweigh it.", "The gradient at Au is less sure than the known error says. Those of linear gold(I) were 11 to 38% too small, and those of square-planar gold(III) up to 1.9 mm/s off, most of all where the measured one is near zero.", "At Ca, Cu and Ga, a coarser mesh of k-points may change the gradient by up to a quarter, or by 0.04 × 10²¹ V/m² where it is small."]}, "run_times": {"this_property": ["r²SCAN single point with electric field gradients (5 atoms, 4,096 k-points): 92 s on 4 vCPUs (Intel Xeon).", "r²SCAN single point with electric field gradients on a coarser k-mesh as a check (5 atoms, 1,944 k-points): 14 s on 4 vCPUs (Intel Xeon).", "r²SCAN single point (5 atoms, 972 k-points): 21 s on 4 vCPUs (AMD EPYC).", "Together these used 8.5 vCPU-minutes."]}}